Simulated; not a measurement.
{"formula": "BaIr4Ge6", "space_group": "Fmm2", "property": "relaxed structure and formation energy", "method": {"name": "r²SCAN", "program": "our DFT code", "known_error": "On alloys and other crystals with few anions or none in our tests, it missed measured formation enthalpies by 0.05 eV per atom and volumes by 1.5% on average. Its competing phases and elements may have used any of our builds. Put on one zero, their energies agreed within 0.13 meV per atom in nine of ten, but about one magnetic run in fifty ended in another state."}, "notes": ["The values with spin–orbit coupling rest on a further run, with no atom moved. All the others leave it out. In our tests on six compounds, our DFT code and VASP differed by 0.01 eV per atom on average in the coupling's effect on the formation energy.", "The hull is built from a list of measured and predicted phases of these elements, in the same method. Most of those were relaxed by a learned potential and then loosely by DFT, which in a few left the potential's cell as it was.", "In our tests the cohesive energies of 22 transition metals missed by 0.4 eV per atom on average, and a compound carries its elements' errors in proportion.", "The states at the Fermi level are averaged over about 0.1 eV.", "A label such as Ir1 counts that element's sites, in the structure's order.", "The formation energy is relative to bcc Ba, fcc Ir and diamond Ge.", "Our list of phases has no other structure of this formula, so none was compared."], "values": {"formation_energy_eV_per_atom": -0.413, "energy_above_hull_meV_per_atom": 58, "cohesive_energy_eV_per_atom": 5.3, "band_gap_eV": 0.0, "states_at_fermi_level_per_eV_per_atom": 0.15, "unenhanced_sommerfeld_coefficient_mJ_per_K2_per_mol_of_atoms": 0.35, "density_g_per_cm3": 10.86, "volume_Å3_per_atom": 18.65, "magnetic_order": "none", "formation_energy_with_spin_orbit_eV_per_atom": -0.396, "band_gap_with_spin_orbit_eV": 0.0, "states_at_fermi_level_with_spin_orbit_per_eV_per_atom": 0.16, "dimensions_of_bonding": 3, "is_polar": true, "nearest_neighbours_Å": {"Ir–Ge": 2.39, "Ba–Ge": 3.22}, "neighbours": {"Ba": "12 Ge at 3.22 to 3.66 Å and 4 Ir (2 at 3.22 and 2 at 3.27 Å)", "Ir1": "6 Ge at 2.39 to 2.55 Å, 2 Ir at 2.86 Å and 1 Ba at 3.27 Å", "Ir2": "6 Ge at 2.46 to 2.75 Å, 3 Ir (2 at 2.86 and 1 at 3.04 Å) and 1 Ba at 3.22 Å", "Ge1": "4 Ir (2 at 2.52 and 2 at 2.75 Å), 4 Ge (2 at 2.99 and 2 at 3.09 Å) and 2 Ba at 3.39 Å", "Ge2": "4 Ir (1 at 2.39, 2 at 2.51 and 1 at 2.53 Å), 9 Ge (2 at 2.99 and 7 at 3.57 to 3.70 Å) and 2 Ba at 3.22 and 3.66 Å", "Ge3": "4 Ir (1 at 2.46 and 3 at 2.55 Å), 3 Ge (2 at 3.09 and 1 at 3.12 Å) and 2 Ba at 3.22 and 3.47 Å"}, "lowest_mixture_of_other_formulas": [{"formula": "Ir4Ge5", "space_group": "P-4c2", "share_of_atoms": 0.545, "formation_energy_eV_per_atom": -0.355, "structure_is_from": "the Materials Project"}, {"formula": "BaIrGe3", "space_group": "I4mm", "share_of_atoms": 0.303, "formation_energy_eV_per_atom": -0.562, "structure_is_from": "the Materials Project"}, {"formula": "BaIr2Ge2", "space_group": "P2_1/c", "share_of_atoms": 0.151, "formation_energy_eV_per_atom": -0.701, "structure_is_by_analogy": true}], "energy_above_that_mixture_meV_per_atom": 58}, "structure": {"cell": {"a": 9.22, "b": 9.957, "c": 8.94}, "sites": [["Ba", "4a", 0, 0, 0], ["Ir", "8c", 0, 0.1801, 0.4172], ["Ir", "8d", 0.1648, 0, 0.5996], ["Ge", "8b", 0.25, 0.25, 0.0016], ["Ge", "8c", 0, 0.1793, 0.6998], ["Ge", "8d", 0.1693, 0, 0.3145]], "relaxed_in": "r²SCAN", "before_relaxation": {"source": "a calculated one from the Alexandria database", "space_group": "Fmm2", "cell": {"a": 9.312, "b": 10.045, "c": 9.023}, "sites": [["Ba", "4a", 0, 0, 0], ["Ir", "8c", 0, 0.1795, 0.417], ["Ir", "8d", 0.1639, 0, 0.5999], ["Ge", "8b", 0.25, 0.25, 0.0013], ["Ge", "8c", 0, 0.1803, 0.7], ["Ge", "8d", 0.17, 0, 0.3142]]}}, "notes_on_the_results": {"notes": ["DFT reaches this structure both by itself and after a learned potential has taken the relaxation's first steps. No distortion of lower symmetry was looked for, except any that an order of spins or orbitals brings, so the crystal may be unstable against one.", "No lower state came from starting with parallel spins."]}, "run_times": {"relaxation_and_ground_state": ["The learned potential PET-MAD, first guess at the structure, which DFT may not use (11 atoms): 13 s on 4 vCPUs (AMD EPYC).", "Our DFT code, r²SCAN single point, 6 runs (11 atoms): from 20 s (192 k-points, light settings) to 40 s (432 k-points) on 4 vCPUs (Intel Xeon), summing to 2.9 min.", "Our DFT code, r²SCAN relaxation (11 atoms, 6×6×6 k-mesh, 9 steps): 19 s on 16 vCPUs (AMD EPYC).", "Our DFT code, r²SCAN relaxation (11 atoms, 75 k-points, 5 steps): 21 s on 4 vCPUs (Intel Xeon).", "Our DFT code, r²SCAN single point with band energies (11 atoms, 6×6×6 k-mesh, bands at 171 k-points): 23 s on 16 vCPUs (AMD EPYC).", "Our DFT code, r²SCAN single point with density of states (11 atoms, 5×5×5 k-mesh, 10×10×10 k-mesh for the density of states): 18 s on 16 vCPUs (Intel Xeon).", "Our DFT code, r²SCAN+SOC single point with density of states (11 atoms, 5×5×5 k-mesh, 10×10×10 k-mesh for the density of states): 75 s on 16 vCPUs (Intel Xeon).", "Together these used 50 vCPU-minutes."]}}